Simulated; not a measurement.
{"formula": "CaB12H12", "space_group": "C2/c", "property": "spin–orbit splittings at the band edges", "method": {"name": "r²SCAN with spin–orbit coupling", "program": "dft", "known_error": "In our tests on 11 semiconductors with no atom heavier than tellurium, r²SCAN's split-off energies were typically 5% under the measured ones (in Carrier and Wei, arXiv:cond-mat/0403409), while its gaps are usually too narrow, and its spin splittings have had only one test against measurement (Sakano et al., arXiv:1205.3005)."}, "notes": ["The bands, and so the gap, were made self-consistent with spin–orbit coupling, with no atom moved.", "The crystal has an inversion, which with time reversal keeps every level twofold, so no band's spins are split.", "Coordinates of k are in the reciprocal axes of the conventional cell.", "The remaining notes are on the crystal's structure and ground state.", "The gap in r²SCAN is typically 20 to 30% too narrow, by our tests."], "values": {"r²SCAN_gap_without_the_coupling_eV": 5.53, "r²SCAN_gap_with_the_coupling_eV": 5.53, "valence_top_at": "near k = (0.19, 0, −0.08)", "conduction_bottom_at": "Γ", "valence_spin_splitting_meV": 0, "valence_spin_splitting_coefficient_α_eV_Å": 0, "conduction_spin_splitting_meV": 0, "conduction_spin_splitting_coefficient_α_eV_Å": 0}, "structure": {"cell": {"a": 6.923, "b": 12.484, "c": 10.692, "beta": 90.61}, "sites": [["Ca", "4e", 0, 0.1703, 0.25], ["B", "8f", 0.0371, 0.163, 0.9066], ["B", "8f", 0.083, 0.0486, 0.8133], ["B", "8f", 0.0837, 0.2783, 0.8137], ["B", "8f", 0.1558, 0.2337, 0.6639], ["B", "8f", 0.1586, 0.0917, 0.6622], ["B", "8f", 0.2306, 0.163, 0.7995], ["H", "8f", 0.0679, 0.1628, 0.0167], ["H", "8f", 0.1055, 0.3378, 0.1625], ["H", "8f", 0.1448, 0.3599, 0.8573], ["H", "8f", 0.1481, 0.0309, 0.3612], ["H", "8f", 0.2297, 0.4575, 0.3987], ["H", "8f", 0.2347, 0.2155, 0.3988]], "relaxed_in": "r²SCAN", "starting_structure": "a calculated one from the Materials Project"}, "ground_state": {"method": "r²SCAN", "program": "dft", "energy_above_hull_meV_per_atom": 0, "magnetic_order": "none"}, "notes_on_the_results": {"notes": ["Without the coupling, neither edge is a threefold level that lies clear of the other bands, so no split-off energy is given."]}, "run_times": {"this_property": ["r²SCAN+SOC single point with band energies (50 atoms, 24 k-points, with a search for the band edges over many further k-points): 28 s on 16 vCPUs (AMD EPYC)."]}}